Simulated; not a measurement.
{"formula": "BeSiAsP", "space_group": "Cc", "property": "Seebeck coefficient against doping and temperature", "of": {"carriers": "holes"}, "method": {"name": "Boltzmann equation at a constant relaxation time, on r²SCAN's bands with spin–orbit coupling", "program": "The DFT code and BoltzTraP2 26.3.1"}, "notes": ["BoltzTraP2 interpolated the bands from 618 k-points that symmetry leaves distinct, and misses further points near the edges by about 2 meV.", "Each mass is that of one parabolic band with as many holes and the same conductivity or Seebeck coefficient.", "The values without an axis are for grains of all orientations side by side. In so low a symmetry the axes are the conductivity's principal ones, which are found anew at each doping and temperature.", "While one sign of carrier conducts, the coefficient depends on how the relaxation time changes with energy, and not on its length. The second set of values has scattering in proportion to the density of states, which in doped crystals missed measurements by more, nearly always falling short, and sometimes had the wrong sign.", "Doping only moves the Fermi level in the static crystal's bands, which is crude at 10²¹ per cm³. Phonon drag and polarons are left out, and whether the crystal can be so doped or so heated isn't calculated.", "The remaining notes are on the crystal's structure and ground state.", "The gap in r²SCAN is typically 20 to 30% too narrow, by our tests."], "caution": "Some of these results are doubtful; see the notes after them.", "structure": {"cell": {"a": 7.39, "b": 7.39, "c": 6.372, "beta": 125.22}, "sites": [["Be", "4a", 0, 0.133, 0], ["Si", "4a", 0.0134, 0.3807, 0.4999], ["As", "4a", 0.1241, 0.1164, 0.7501], ["P", "4a", 0.1392, 0.3685, 0.2499]], "relaxed_in": "r²SCAN", "starting_structure": "a calculated one from the Open Quantum Materials Database"}, "values": {"net_doping_per_cm3": [1e+18, 1e+19, 1e+20, 1e+21], "seebeck_coefficient_microvolt_per_K": {"300 K": [473, 286, 136, 45], "600 K": [604, 408, 225, 85], "900 K": [669, 474, 282, 119]}, "seebeck_coefficient_with_scattering_by_density_of_states_microvolt_per_K": {"300 K": [355, 178, 72, 27], "600 K": [498, 304, 144, 49], "900 K": [576, 381, 201, 71]}, "seebeck_coefficient_by_axis_microvolt_per_K": {"best conducting": {"300 K": [456, 270, 128, 43], "600 K": [590, 395, 215, 82], "900 K": [659, 464, 273, 115]}, "second": {"300 K": [482, 293, 138, 46], "600 K": [608, 411, 227, 86], "900 K": [671, 476, 284, 120]}, "third": {"300 K": [501, 310, 147, 47], "600 K": [622, 425, 238, 88], "900 K": [682, 487, 293, 123]}}, "conductivity_over_relaxation_time_1e18_per_ohm_m_s": {"300 K": [0.062, 0.61, 5.9, 56], "600 K": [0.059, 0.58, 5.8, 55], "900 K": [0.057, 0.57, 5.6, 54]}, "conductivity_over_relaxation_time_by_axis_1e18_per_ohm_m_s": {"best conducting": {"300 K": [0.09, 0.87, 7.6, 64], "600 K": [0.076, 0.75, 7.1, 63], "900 K": [0.07, 0.69, 6.8, 61]}, "second": {"300 K": [0.057, 0.56, 5.7, 55], "600 K": [0.056, 0.56, 5.6, 54], "900 K": [0.055, 0.55, 5.5, 53]}, "third": {"300 K": [0.039, 0.39, 4.4, 49], "600 K": [0.044, 0.44, 4.5, 49], "900 K": [0.046, 0.46, 4.6, 48]}}, "undoped_seebeck_coefficient_microvolt_per_K": {"600 K": -114, "900 K": -50}, "undoped_seebeck_coefficient_with_scattering_by_density_of_states_microvolt_per_K": {"600 K": 6, "900 K": -69}, "undoped_seebeck_coefficient_by_axis_microvolt_per_K": {"best conducting": {"600 K": -48, "900 K": -19}, "second": {"600 K": -137, "900 K": -78}, "third": {"600 K": -187, "900 K": -61}}, "undoped_conductivity_over_relaxation_time_1e18_per_ohm_m_s": {"600 K": 2.8e-05, "900 K": 0.0039}, "undoped_conductivity_over_relaxation_time_by_axis_1e18_per_ohm_m_s": {"best conducting": {"600 K": 3.5e-05, "900 K": 0.0046}, "second": {"600 K": 2.8e-05, "900 K": 0.0039}, "third": {"600 K": 2.3e-05, "900 K": 0.0032}}, "undoped_carriers_of_each_sign_per_cm3": {"600 K": 230000000000000.0, "900 K": 3.2e+16}, "fermi_level_below_the_valence_band_top_eV": {"300 K": [-0.06, 0.0, 0.09, 0.3], "600 K": [-0.2, -0.08, 0.06, 0.29], "900 K": [-0.37, -0.19, 0.0, 0.28]}, "conductivity_mass_in_electron_masses": {"300 K": [0.46, 0.46, 0.48, 0.5], "600 K": [0.48, 0.48, 0.49, 0.51], "900 K": [0.5, 0.5, 0.5, 0.52]}, "seebeck_mass_in_electron_masses": {"300 K": [0.85, 0.91, 1.1, 1.5], "600 K": [1.2, 1.2, 1.3, 1.5], "900 K": [1.3, 1.3, 1.4, 1.5]}, "highest_power_factor_over_relaxation_time_1e10_W_per_m_K2_s": {"300 K": 13, "600 K": 42, "900 K": 77}, "doping_at_that_power_factor_per_cm3": {"300 K": 5e+20, "600 K": 6e+20, "900 K": 9e+20}, "seebeck_coefficient_at_that_power_factor_microvolt_per_K": {"300 K": 66, "600 K": 110, "900 K": 128}, "with_a_coefficient_of_at_least_100_microvolt_per_K": {"highest_power_factor_over_relaxation_time_1e10_W_per_m_K2_s": {"300 K": 12}, "doping_at_that_power_factor_per_cm3": {"300 K": 2e+20}, "seebeck_coefficient_at_that_power_factor_microvolt_per_K": {"300 K": 100}}, "gap_of_these_bands_eV": 1.3}, "ground_state": {"method": "r²SCAN", "program": "dft", "energy_above_hull_meV_per_atom": 4, "magnetic_order": "none"}, "notes_on_the_results": {"notes": ["The bands have a gap of 1.30 eV, against a gap of 1.35 eV without spin–orbit coupling.", "Within 0.3 eV of their top, the valence bands have maxima at Γ (one valley), at Γ (one valley, 0.04 eV lower) and at Γ (one valley, 0.20 eV lower).", "The undoped values hang on the gap, and the coefficient above all on the assumption that electrons and holes have the same relaxation time. At 600 K the two sets disagree even in its sign, so the bands alone don't settle it. At 600 and 900 K they hold only for a perfect crystal, since a real one's defects can outnumber so few carriers. At 600 K the coefficient can be tens of μV/K off, since the sums count no state over 18 kT from the Fermi level. At 300 K the gap is too wide for the sums to give them.", "The highest power factor is sought among the dopings of 10¹⁷ to 10²¹ per cm³ that give the coefficient the carriers' own sign, and leave the Fermi level within 0.5 eV of the gap. At 300 K its coefficient is under 100 μV/K in size, so the carriers' own conduction of heat would leave a poor thermoelectric."], "on_the_method": {"known_error": "In our only tests with gaps over 1 eV in r²SCAN, on three oxides and TiCoSb, whose gaps reach 2.2 eV, it fell short of all 14 measured coefficients, typically by a third."}}, "run_times": {"this_property": ["r²SCAN+SOC single point with band energies, 4 runs (8 atoms, 75 k-points): from 14 s (bands at 71 k-points) to 30 s (bands at 259 k-points) on 16 vCPUs (AMD EPYC), summing to 88 s.", "BoltzTraP2, band interpolation and Boltzmann transport (8 atoms, 16 bands, 618 irreducible k-points): 40 s on 4 vCPUs (AMD EPYC).", "BoltzTraP2, band interpolation and search for valleys (8 atoms, 16 bands, 618 irreducible k-points): 34 s on 4 vCPUs (AMD EPYC).", "Together these used 28 vCPU-minutes."]}}